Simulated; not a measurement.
{"formula": "Ti2In2N", "space_group": "R-3m", "property": "shifts of the vibrations at Γ with pressure", "method": {"name": "harmonic modes at Γ, from force constants by perturbation theory in r²SCAN, in cells with 2% less and more volume, with the shape and atoms relaxed", "program": "The DFT code, with our own scripts for the modes and their slopes", "known_error": "In our only test on a metal, Sb, the slope was nearly twice the measured one, while in 14 insulators without moments, half of 62 measured slopes, all under 10 cm⁻¹ per GPa, were met within 0.4."}, "notes": ["A Grüneisen parameter is −d ln ν/d ln V, and a slope is that times the frequency over the bulk modulus, both at zero pressure and 0 K.", "In our tests, two codes' Grüneisen parameters differed by up to 0.15 for lines above 170 cm⁻¹, and mostly by up to 0.4 for those from 90 to 150, and none under 90 was compared. For a line near 90 cm⁻¹ that pressure softens fast, they were −5.9 and −4.4.", "In our tests on 20 non-magnetic metals in r²SCAN, 1.5 times the k-points along each axis changed the highest line's Grüneisen parameter by 3% or less in 18, and by 10 and 14% in the other two.", "The k-points can move a metal's low modes far: in our tests a denser mesh raised one by half in one metal, and made a large imaginary one real in another."], "caution": "Some of these results are doubtful; see the notes after them.", "values": {"highest_mode_slope_cm-1_per_GPa": 5.7, "highest_mode_gruneisen_parameter": 1.12, "least_gruneisen_parameter_of_modes_from_50_cm-1": null, "modes": [{"frequency_cm-1": 58, "symmetry": "Eg", "allowed_in": "Raman", "gruneisen_parameter": 0.7, "slope_cm-1_per_GPa": 0.4, "kinetic_energy_and_motion": "In 100%"}, {"frequency_cm-1": 92, "symmetry": "Eu", "allowed_in": "infrared", "gruneisen_parameter": 1.9, "slope_cm-1_per_GPa": 1.6, "kinetic_energy_and_motion": "Ti 60%, In 32%"}, {"frequency_cm-1": 179, "symmetry": "A1g", "allowed_in": "Raman", "gruneisen_parameter": 1.19, "slope_cm-1_per_GPa": 1.9, "kinetic_energy_and_motion": "In 94%"}, {"frequency_cm-1": 188, "symmetry": "A2u", "allowed_in": "infrared", "gruneisen_parameter": 1.63, "slope_cm-1_per_GPa": 2.8, "kinetic_energy_and_motion": "Ti 59%, In 32%"}, {"frequency_cm-1": 218, "symmetry": "Eg", "allowed_in": "Raman", "gruneisen_parameter": 0.32, "slope_cm-1_per_GPa": 0.6, "kinetic_energy_and_motion": "Ti 100%"}, {"frequency_cm-1": 291, "symmetry": "A1g", "allowed_in": "Raman", "gruneisen_parameter": null, "slope_cm-1_per_GPa": null, "kinetic_energy_and_motion": "Ti 94%"}, {"frequency_cm-1": 511, "symmetry": "A2u", "allowed_in": "infrared", "gruneisen_parameter": null, "slope_cm-1_per_GPa": null, "kinetic_energy_and_motion": "N 88%; stretches Ti–N"}, {"frequency_cm-1": 560, "symmetry": "Eu", "allowed_in": "infrared", "gruneisen_parameter": 1.12, "slope_cm-1_per_GPa": 5.7, "kinetic_energy_and_motion": "N 88%; stretches Ti–N"}], "bulk_modulus_GPa": 110, "percent_change_of_axes_for_1_percent_of_volume": {"a": 0.45, "c": 0.1}}, "structure": {"cell": {"a": 3.143, "c": 28.895}, "sites": [["Ti", "6c", 0, 0, 0.2964], ["In", "6c", 0, 0, 0.4513], ["N", "3a", 0, 0, 0]], "relaxed_in": "r²SCAN", "starting_structure": "a calculated one from the Alexandria database"}, "ground_state": {"method": "r²SCAN", "program": "dft", "energy_above_hull_meV_per_atom": 35, "magnetic_order": "none"}, "notes_on_the_results": {"notes": ["The lines at 291 and 511 cm⁻¹ move too unevenly on the two sides to have a single slope. Squeezing and stretching give Grüneisen parameters of 2.42 and −1.15 at 291 cm⁻¹; −0.38 and −0.02 at 511 cm⁻¹. Any other figure for such a line is the mean of the two sides', and counts as no value.", "If it's really a metal, free electrons largely hide the infrared lines.", "A separate calculation of its harmonic spectrum, by frozen waves, found no imaginary mode at its own wavevectors."]}, "run_times": {"this_property": ["r²SCAN relaxation in a fixed cell, 3 runs (5 atoms, 1,024 k-points): from 7 s (2 steps) to 25 s (4 steps) on 4 vCPUs, summing to 46 s.", "r²SCAN relaxation in a fixed cell, 4 runs (5 atoms, 1,024 k-points): from 9 s (3 steps) to 15 s (4 steps) on 16 vCPUs (Intel Xeon), summing to 46 s.", "r²SCAN DFPT Γ-point phonons with their ground state, 3 runs (5 atoms, 1,024 k-points): 6.1 to 7.0 min each on 16 vCPUs (Intel Xeon), summing to 20 min.", "Together these used 5.6 vCPU-hours."]}}